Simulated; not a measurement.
{"formula": "K3CeNb2O8", "space_group": "P-3m1", "property": "magnetic ordering temperature, exchange couplings and magnons", "method": {"name": "r²SCAN+U (U = 1 eV on Ce) fit to collinear orders' energies, with a classical Monte Carlo", "program": "The DFT code and UppASD 6.0.2", "known_error": "Our tests had too few crystals with such spins to give its error."}, "notes": ["These values belong to the calculated collinear order, which may well not be the real one, and another order would have others.", "The couplings are from the energies of collinear orders, with the relaxed crystal held. 6 runs were made, in cells of up to 28 atoms. The k-meshes have 18 to 36 points.", "The remaining notes are on the crystal's structure and ground state.", "In our tests on UO₂, CeO₂ and CeF₃, the gap in r²SCAN+U was about 1 to 3 eV too narrow (against the measured gaps in Chen and Kaltsoyannis, J. Phys. Chem. C 126, 11426, 2022; Lukens et al., Chemical Science, 2023; and Itoh et al., Journal of Luminescence, 2009).", "r²SCAN+U can choose the wrong magnetic order, or give one to a crystal that really has none."], "caution": "Some of these results are doubtful; see the notes after them.", "values": {"curie_temperature_K": null}, "structure": {"cell": {"a": 6.234, "c": 7.705}, "sites": [["K", "1a", 0, 0, 0], ["K", "2d", "1/3", "2/3", 0.3352], ["Ce", "1b", 0, 0, 0.5], ["Nb", "2d", "1/3", "2/3", 0.7815], ["O", "2d", "1/3", "2/3", 0.0139], ["O", "6i", 0.173, 0.827, 0.6892]], "relaxed_in": "r²SCAN+U (U = 1 eV on Ce)", "starting_structure": "a calculated one, made by putting other elements into a structure from the Materials Project or the Crystallography Open Database and relaxing it with the learned potential PET-OMat"}, "ground_state": {"method": "r²SCAN+U", "program": "dft", "energy_above_hull_meV_per_atom": 44, "magnetic_order": "ferromagnetic", "kind_of_order_is_decided_in_this_method": false}, "notes_on_the_results": {"notes": ["Because of the f moments of Ce, none of the figures below is given as a value.", "They are fitted to E = −Σ J e·e over pairs of unit vectors, so a positive J favours parallel spins. There are 2 couplings, out to 7.7 Å, which take in those of longer bonds. The fit misses the energies by 0.00 meV per spin, where those energies span 0.01 meV per spin. The spins are Ce 1.0 μB, by the orders' net moments. Spin–orbit coupling is left out, and the functional describes the f moments of Ce badly, so what follows may be far from the truth.", "No coupling reaches 0.01 meV, so its spins are as good as free, and there are no values.", "The remaining notes are on the crystal's structure and ground state.", "The magnetic order is undecided, since the lowest states are too close to rank with confidence."]}, "run_times": {"this_property": ["r²SCAN+U single point, 6 runs (28 atoms, spin-polarised): from 22 s (24 k-points) to 42 s (18 k-points) on 16 vCPUs (Intel Xeon), summing to 2.9 min."]}}